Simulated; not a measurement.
{"formula": "CsNa2Pu2Br7", "space_group": "I4/mmm", "property": "band gap", "method": {"name": "HSE06, without phonons or spin–orbit coupling", "program": "dft", "known_error": "We have no test on such magnets, and in our tests on four magnetic dioxides of actinides HSE06 missed the measured gap by 0.3 eV on average."}, "notes": ["HSE06 with spin–orbit coupling isn't set up here for magnets.", "Spin–orbit coupling, which is left out, splits a partly filled f shell, and may change this gap markedly.", "The remaining notes are on the crystal's structure and ground state.", "A partly filled 5f shell has several states in r²SCAN, and a calculation can end in one that is up to 0.1 eV per atom above the lowest, with another gap and another ranking of the magnetic orders. In our tests, r²SCAN's volumes for metals with moments on plutonium ran from 6% too small to 10% too large. In our tests, r²SCAN put plutonium's dihalides, Pu₂Cl₅ and Pu₂Br₅ 50 to 150 meV per atom below mixtures of the metal and the trihalide. That is doubtful, since a study of the phase diagram of Pu and PuCl₃ found no lower chloride (Los Alamos report LADC-5728).", "The ground state's moments on plutonium are the spins alone, without the orbital moments that spin–orbit coupling brings. The real moments on plutonium, and their order, may be quite different, and in many such metals they vanish.", "DFT can miss strong correlation in the 5f bands of plutonium, so the real states at the Fermi level may be quite different.", "Without a U, r²SCAN+rVV10 can turn an insulating oxide or halide with moments into a metal.", "r²SCAN+rVV10 can give a metal moments that are too large, or that the real one lacks, and can choose the wrong order."], "caution": "The crystal's structure or ground state is in some doubt; see the notes after the results.", "values": {"band_gap_eV": 1.01, "gap_type": "direct", "valence_top_at": "Γ", "conduction_bottom_at": "Γ", "least_direct_gap_eV": 1.01, "band_gap_with_spin_orbit_eV": null}, "structure": {"cell": {"a": 5.923, "c": 23.374}, "sites": [["Cs", "2a", 0, 0, 0], ["Na", "4d", 0, 0.5, 0.25], ["Pu", "4e", 0, 0, 0.375], ["Br", "2b", 0, 0, 0.5], ["Br", "4e", 0, 0, 0.2469], ["Br", "8g", 0, 0.5, 0.1208]], "relaxed_in": "r²SCAN+rVV10", "starting_structure": "a calculated one from the Alexandria database"}, "ground_state": {"method": "r²SCAN+rVV10", "program": "dft", "energy_above_hull_meV_per_atom": 56, "band_gap_eV": 0.0, "band_gap_with_spin_orbit_eV": 0.0, "magnetic_order": "ferromagnetic", "kind_of_order_is_decided_in_this_method": false}, "notes_on_the_results": {"notes": ["Both edges belong to the majority spin.", "The structure was relaxed as a metal's, since r²SCAN+rVV10 leaves it no gap.", "The remaining notes are on the crystal's structure and ground state.", "The magnetic order is undecided, since an order that lay near or below parallel spins in rougher runs has no final run on this structure.", "A distortion to a lower symmetry strains the crystal by up to 0.3% and shifts atoms by up to 0.02 Å, which is averaged out in the structure that is given.", "Spin–orbit coupling takes the ground state's density of states at the Fermi level from 0.04 to 0.32 per eV per atom."]}, "run_times": {"this_property": ["HSE06 single point with band energies, 2 runs (12 atoms, 60 k-points, bands at 4 k-points, spin-polarised): 9.3 to 12 min each on 32 vCPUs (AMD EPYC).", "PBEsol+U single point, 3 runs (12 atoms, 9 k-points, spin-polarised): 8 to 24 s each on 4 vCPUs (AMD EPYC), summing to 46 s.", "PBEsol+U search for the lowest filling of the orbitals (12 atoms, 9 k-points, spin-polarised, light settings): 77 s on 4 vCPUs (AMD EPYC).", "Together these used 11 vCPU-hours."]}}